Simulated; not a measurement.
{"formula": "Ag2CdGeS4", "space_group": "I-42m", "property": "Pockels effect", "method": {"name": "r²SCAN perturbation theory for χ⁽²⁾, the Raman tensors, the Born charges and the vibrations at Γ, in a clamped cell at 0 K and at low optical frequency", "program": "The DFT code, with our own scripts for combining those by Veithen, Gonze and Ghosez's formula", "known_error": "In our tests on three crystals whose gaps in r²SCAN are under 1.5 eV, CdSe's r was 0.9 times the measured one, GaAs's 1.4 times, and CuCl's had the wrong sign."}, "notes": ["r is in Voigt's notation, with x, y and z along a, b and c. Symmetry gives the entries that aren't listed, and all change sign in the inverted crystal.", "Each largest value is over all polarisations of the light and directions of the field. The field's sense, which isn't given, is the one that makes r positive, and its parts' signs follow that.", "A field E changes the refractive index n by −n³rE/2.", "The remaining notes are on the crystal's structure and ground state.", "r²SCAN puts Cu's and Ag's filled d levels too high, so such a compound's gap is typically 0.6 to 1.1 eV too narrow, and can close."], "structure": {"cell": {"a": 5.607, "c": 11.712}, "sites": [["Ag", "4d", 0, 0.5, 0.25], ["Cd", "2a", 0, 0, 0], ["Ge", "2b", 0, 0, 0.5], ["S", "8i", 0.2248, 0.2248, 0.3848]], "relaxed_in": "r²SCAN", "starting_structure": "a calculated one from the Alexandria database"}, "values": {"largest_r_pm_per_V": 3.61, "largest_n3r_pm_per_V": 60.8, "largest_n3r_over_the_permittivity_along_the_field_pm_per_V": 6.23, "of_the_largest_r": {"light_polarised": "at θ = 51° from z and φ = 45° from x", "field": "at θ = 64° from z and φ = 45° from x", "electrons_part_pm_per_V": 1.57, "ions_part_pm_per_V": 2.04, "clamped_permittivity_along_the_field": 9.81, "vibrations_that_give_most": [{"frequency_cm-1": 215, "part_pm_per_V": 1.36, "kinetic_energy": "75% on S and 16% on Ge"}, {"frequency_cm-1": 354, "part_pm_per_V": -0.57, "kinetic_energy": "71% on S and 29% on Ge"}, {"frequency_cm-1": 139, "part_pm_per_V": 0.54, "kinetic_energy": "30% on Cd, 28% on Ge, 26% on S and 16% on Ag"}]}, "r_pm_per_V": {"r41": 3.31, "r63": 2.66}, "electrons_parts_pm_per_V": {"r41": 1.36, "r63": 1.44}, "ions_parts_pm_per_V": {"r41": 1.95, "r63": 1.22}, "refractive_indices_for_light_polarised": {"across c": 2.532, "along c": 2.605}}, "ground_state": {"method": "r²SCAN", "program": "dft", "energy_above_hull_meV_per_atom": 15, "magnetic_order": "none"}, "notes_on_the_results": {"notes": ["The electrons' response keeps r²SCAN's own gap, which is about 1.0 eV on its k-mesh, though a mesh can miss the band edges. The cell is clamped, as above its acoustic resonances, so the part that a piezoelectric strain adds is left out.", "The product n³r is largest for about the same light and field as r.", "The ratio of n³r to the clamped permittivity along the field is largest for about the same light and field as r.", "The remaining notes are on the crystal's structure and ground state.", "The crystal lies 15 meV per atom above another structure of this formula, one from the Materials Project in space group Pna2_1."]}, "run_times": {"this_property": ["r²SCAN DFPT Raman tensors and χ⁽²⁾ with their ground state (8 atoms, 4×4×4 k-mesh, 10×10×10 k-mesh for the density and further k-points of its own for the field's response): 3.9 min on 16 vCPUs (AMD EPYC).", "r²SCAN DFPT Γ-point phonons, permittivity and Born charges with their ground state (8 atoms, 147 k-points, further k-points of its own for the field's response): 37 s on 16 vCPUs (AMD EPYC).", "Together these used 73 vCPU-minutes."]}}